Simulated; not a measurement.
{"material": "Na(110) on CoSi₂(111) (fluorite structure)", "family": "metal films on silicides and a germanide", "design": {"metal": "Na(110)", "substrate": "CoSi2(111)"}, "interface": "Na(110) on CoSi₂(111) (fluorite structure)", "metal_structure": "bcc", "model": "A clean film on a clean face, at 0 K. It is strained to a common cell with at least six of its atoms to a layer, and never to a smaller one or a multiple of that, even where the two lattices match, so it usually meets the face at many different sites. The work of adhesion is the work to part them, or twice the metal's surface energy if that is less. The contact angle follows from it by the Young–Dupré equation.", "method": "r²SCAN+rVV10 with PAW at 450 eV, in the DFT code. The learned potential PET-MAD searched for the face's reconstruction and the film's placing, and DFT relaxed the lowest that it found, with the ceramic's lower half held and the film's outer layers rigid. There is no dipole correction. Each material's crystal and surface energy, and an insulator's band edges, were calculated once beforehand, and aren't among this design's timed runs.", "check_against_measurements": {"summary": "No measurement of wetting was found for these crystals, so the values are unchecked. On insulating oxides and halides, the same method's changes were 0.73 J/m² off, against 0.84 for predicting none.", "properties": {}}, "caution": "Some of these results are doubtful; see the notes after them.", "work_of_adhesion_J_per_m2": 0.53, "work_to_part_J_per_m2": 1.91, "work_to_part_before_sides_relax_J_per_m2": 2.05, "work_to_part_by_PET_MAD_J_per_m2": 1.38, "given_back_as_sides_relax_J_per_m2": {"film": 0.04, "ceramic": 0.1}, "contact_angle_degrees": 0, "metal_surface_energy_J_per_m2": 0.26, "ceramic_surface_energy_mean_of_both_faces_J_per_m2": 1.98, "first_layer_above_highest_ceramic_atom_angstrom": 2.03, "first_layer_to_nearest_ceramic_atom": {"Na–Si": {"least_angstrom": 2.94, "mean_angstrom": 2.96, "film_atoms": 10, "film_atoms_near_the_least": 10, "near_means_within_angstrom": 0.35}, "Na–Co": {"least_angstrom": 3.31, "mean_angstrom": 3.33, "film_atoms": 10, "film_atoms_near_the_least": 10, "near_means_within_angstrom": 0.35}}, "in_the_top_angstrom_of_a_cell_of_the_bare_face": "1 Si and 1 Co", "area_angstrom2": 122.0, "film_principal_strains": [0.0335, -0.0579], "angle_as_laid_between_film_shortest_in_plane_bond_and_face_shortest_repeat_degrees": 15.3, "k_mesh": [3, 2, 1], "crystals": ["CoSi₂ is indexed in Fm-3m, with a = 5.308 Å, as DFT relaxed it. It started from the Crystallography Open Database's entry 1008148, which PET-MAD relaxed first."], "structure_relaxed_by_PET_MAD": {"cell_angstrom": [[7.506, 6.501, 0.0], [-11.259, 6.501, 0.0], [0.0, 0.0, 29.788]], "elements": ["Si", "Si", "Si", "Si", "Si", "Si", "Si", "Si", "Si", "Si", "Co", "Co", "Co", "Co", "Co", "Co", "Co", "Co", "Co", "Co", "Si", "Si", "Si", "Si", "Si", "Si", "Si", "Si", "Si", "Si", "Si", "Si", "Si", "Si", "Si", "Si", "Si", "Si", "Si", "Si", "Co", "Co", "Co", "Co", "Co", "Co", "Co", "Co", "Co", "Co", "Si", "Si", "Si", "Si", "Si", "Si", "Si", "Si", "Si", "Si", "Si", "Si", "Si", "Si", "Si", "Si", "Si", "Si", "Si", "Si", "Co", "Co", "Co", "Co", "Co", "Co", "Co", "Co", "Co", "Co", "Si", "Si", "Si", "Si", "Si", "Si", "Si", "Si", "Si", "Si", "Na", "Na", "Na", "Na", "Na", "Na", "Na", "Na", "Na", "Na", "Na", "Na", "Na", "Na", "Na", "Na", "Na", "Na", "Na", "Na", "Na", "Na", "Na", "Na", "Na", "Na", "Na", "Na", "Na", "Na", "Na", "Na", "Na", "Na", "Na", "Na", "Na", "Na", "Na", "Na"], "positions_angstrom": [[-3.748, 8.673, 5.5], [-9.378, 5.423, 5.5], [-1.872, 5.423, 5.5], [0.005, 8.673, 5.5], [-5.625, 5.423, 5.5], [1.881, 5.423, 5.5], [-3.748, 2.173, 5.5], [-7.501, 8.673, 5.5], [5.635, 5.423, 5.5], [0.005, 2.173, 5.5], [-5.623, 7.591, 6.154], [-3.746, 10.841, 6.154], [-3.746, 4.341, 6.154], [-1.869, 7.591, 6.154], [-7.499, 4.341, 6.154], [0.007, 4.341, 6.154], [1.884, 7.591, 6.154], [-9.376, 7.591, 6.154], [3.76, 4.341, 6.154], [-1.869, 1.09, 6.154], [-7.498, 6.508, 6.939], [-5.622, 9.758, 6.939], [-5.622, 3.257, 6.939], [-3.745, 6.508, 6.939], [-1.869, 9.758, 6.939], [-1.869, 3.257, 6.939], [0.008, 6.508, 6.939], [0.008, 0.007, 6.939], [1.884, 3.257, 6.939], [3.761, 6.508, 6.939], [-5.63, 7.584, 8.44], [-3.753, 10.834, 8.44], [-3.753, 4.334, 8.44], [-1.876, 7.584, 8.44], [-7.506, 4.334, 8.44], [0.0, 4.334, 8.44], [1.877, 7.584, 8.44], [-9.383, 7.584, 8.44], [3.753, 4.334, 8.44], [-1.876, 1.084, 8.44], [-7.506, 6.501, 9.237], [-5.63, 9.751, 9.237], [-5.63, 3.25, 9.237], [-3.753, 6.501, 9.237], [-1.877, 9.751, 9.237], [-1.877, 3.25, 9.237], [0.0, 6.501, 9.237], [0.0, 0.0, 9.237], [1.877, 3.25, 9.237], [3.753, 6.501, 9.237], [-3.752, 8.669, 10.011], [-9.381, 5.419, 10.013], [-1.874, 5.419, 10.011], [0.002, 8.669, 10.013], [-5.628, 5.419, 10.012], [1.878, 5.418, 10.012], [-3.751, 2.168, 10.012], [-7.505, 8.668, 10.012], [5.631, 5.418, 10.012], [0.002, 2.168, 10.013], [-7.506, 6.495, 11.513], [-5.63, 9.746, 11.513], [1.879, 9.748, 11.512], [-3.75, 6.498, 11.511], [-1.874, 9.748, 11.513], [-1.874, 3.248, 11.512], [0.003, 6.501, 11.512], [-3.753, 12.997, 11.514], [1.878, 3.246, 11.513], [3.755, 6.496, 11.513], [-3.753, 8.664, 12.342], [-9.383, 5.412, 12.346], [-1.874, 5.416, 12.341], [0.002, 8.666, 12.345], [-5.627, 5.411, 12.343], [1.879, 5.412, 12.344], [-3.75, 2.164, 12.342], [-7.508, 8.66, 12.345], [5.629, 5.41, 12.346], [-0.002, 2.163, 12.345], [-5.63, 7.58, 12.877], [-3.754, 10.83, 12.884], [-3.747, 4.334, 12.878], [-1.877, 7.586, 12.882], [-7.504, 4.334, 12.886], [0.0, 4.335, 12.88], [1.879, 7.582, 12.881], [-9.388, 7.581, 12.885], [3.752, 4.326, 12.886], [-1.878, 1.079, 12.884], [-1.913, 16.243, 14.922], [0.007, 13.018, 14.905], [1.923, 9.769, 14.889], [-5.614, 16.236, 14.908], [-3.762, 12.977, 14.92], [-1.86, 9.771, 14.918], [-11.265, 13.041, 14.904], [-7.512, 12.97, 14.914], [1.886, 16.213, 14.911], [-7.491, 19.499, 14.899], [-3.243, 18.517, 18.295], [-0.554, 16.04, 18.271], [1.878, 13.424, 18.246], [-6.794, 17.374, 18.248], [-4.041, 14.816, 18.239], [-1.491, 12.141, 18.226], [-10.245, 15.98, 18.314], [-7.453, 13.592, 18.351], [-4.796, 10.941, 18.262], [-2.271, 8.142, 18.246], [-3.8, 16.696, 21.312], [-1.173, 14.096, 21.312], [1.454, 11.495, 21.312], [-7.178, 15.396, 21.312], [-4.551, 12.795, 21.312], [-1.924, 10.195, 21.312], [-10.556, 14.096, 21.312], [-7.928, 11.495, 21.312], [2.205, 15.396, 21.312], [-6.427, 19.296, 21.312], [-3.425, 18.646, 24.288], [-0.798, 16.046, 24.288], [1.83, 13.446, 24.288], [-6.802, 17.346, 24.288], [-4.175, 14.746, 24.288], [-1.548, 12.145, 24.288], [-10.18, 16.046, 24.288], [-7.553, 13.446, 24.288], [-4.926, 10.845, 24.288], [-2.299, 8.245, 24.288]]}, "structure_relaxed_by_DFT": {"cell_angstrom": [[7.506, 6.501, 0.0], [-11.259, 6.501, 0.0], [0.0, 0.0, 29.788]], "elements": ["Si", "Si", "Si", "Si", "Si", "Si", "Si", "Si", "Si", "Si", "Co", "Co", "Co", "Co", "Co", "Co", "Co", "Co", "Co", "Co", "Si", "Si", "Si", "Si", "Si", "Si", "Si", "Si", "Si", "Si", "Si", "Si", "Si", "Si", "Si", "Si", "Si", "Si", "Si", "Si", "Co", "Co", "Co", "Co", "Co", "Co", "Co", "Co", "Co", "Co", "Si", "Si", "Si", "Si", "Si", "Si", "Si", "Si", "Si", "Si", "Si", "Si", "Si", "Si", "Si", "Si", "Si", "Si", "Si", "Si", "Co", "Co", "Co", "Co", "Co", "Co", "Co", "Co", "Co", "Co", "Si", "Si", "Si", "Si", "Si", "Si", "Si", "Si", "Si", "Si", "Na", "Na", "Na", "Na", "Na", "Na", "Na", "Na", "Na", "Na", "Na", "Na", "Na", "Na", "Na", "Na", "Na", "Na", "Na", "Na", "Na", "Na", "Na", "Na", "Na", "Na", "Na", "Na", "Na", "Na", "Na", "Na", "Na", "Na", "Na", "Na", "Na", "Na", "Na", "Na"], "positions_angstrom": [[-3.748, 8.673, 5.5], [-9.378, 5.423, 5.5], [-1.872, 5.423, 5.5], [0.005, 8.673, 5.5], [-5.625, 5.423, 5.5], [1.881, 5.423, 5.5], [-3.748, 2.173, 5.5], [-7.501, 8.673, 5.5], [5.635, 5.423, 5.5], [0.005, 2.173, 5.5], [-5.623, 7.591, 6.154], [-3.746, 10.841, 6.154], [-3.746, 4.341, 6.154], [-1.869, 7.591, 6.154], [-7.499, 4.341, 6.154], [0.007, 4.341, 6.154], [1.884, 7.591, 6.154], [-9.376, 7.591, 6.154], [3.76, 4.341, 6.154], [-1.869, 1.09, 6.154], [-7.498, 6.508, 6.939], [-5.622, 9.758, 6.939], [-5.622, 3.257, 6.939], [-3.745, 6.508, 6.939], [-1.869, 9.758, 6.939], [-1.869, 3.257, 6.939], [0.008, 6.508, 6.939], [0.008, 0.007, 6.939], [1.884, 3.257, 6.939], [3.761, 6.508, 6.939], [-5.63, 7.584, 8.44], [-3.753, 10.834, 8.44], [-3.753, 4.334, 8.44], [-1.876, 7.584, 8.44], [-7.506, 4.334, 8.44], [0.0, 4.334, 8.44], [1.877, 7.584, 8.44], [-9.383, 7.584, 8.44], [3.753, 4.334, 8.44], [-1.876, 1.084, 8.44], [-7.506, 6.501, 9.237], [-5.63, 9.751, 9.237], [-5.63, 3.25, 9.237], [-3.753, 6.501, 9.237], [-1.877, 9.751, 9.237], [-1.877, 3.25, 9.237], [0.0, 6.501, 9.237], [0.0, 0.0, 9.237], [1.877, 3.25, 9.237], [3.753, 6.501, 9.237], [-3.75, 8.667, 10.019], [-9.38, 5.417, 10.021], [-1.874, 5.418, 10.019], [0.003, 8.668, 10.02], [-5.627, 5.417, 10.019], [1.879, 5.417, 10.02], [-3.75, 2.167, 10.02], [-7.504, 8.667, 10.02], [5.632, 5.416, 10.02], [0.003, 2.166, 10.02], [-7.501, 6.497, 11.503], [-5.625, 9.749, 11.502], [1.883, 9.749, 11.502], [-3.747, 6.5, 11.502], [-1.871, 9.75, 11.503], [-1.87, 3.25, 11.502], [0.007, 6.501, 11.502], [-3.748, 12.999, 11.504], [1.882, 3.248, 11.503], [3.759, 6.499, 11.502], [-3.749, 8.667, 12.363], [-9.379, 5.415, 12.366], [-1.87, 5.42, 12.362], [0.006, 8.668, 12.364], [-5.623, 5.414, 12.362], [1.883, 5.416, 12.364], [-3.746, 2.166, 12.363], [-7.502, 8.663, 12.364], [5.633, 5.414, 12.365], [0.005, 2.167, 12.366], [-5.625, 7.581, 12.872], [-3.751, 10.833, 12.876], [-3.744, 4.335, 12.871], [-1.873, 7.589, 12.873], [-7.502, 4.335, 12.875], [0.004, 4.337, 12.873], [1.882, 7.585, 12.872], [-9.381, 7.583, 12.876], [3.756, 4.328, 12.873], [-1.872, 1.082, 12.874], [-1.903, 16.254, 14.907], [0.006, 13.012, 14.909], [1.912, 9.765, 14.893], [-5.614, 16.241, 14.911], [-3.755, 12.984, 14.923], [-1.866, 9.777, 14.924], [-11.265, 13.038, 14.903], [-7.503, 12.974, 14.889], [1.873, 16.218, 14.913], [-7.487, 19.5, 14.915], [-3.296, 18.561, 18.296], [-0.6, 16.038, 18.278], [1.892, 13.431, 18.239], [-6.785, 17.348, 18.249], [-4.045, 14.796, 18.237], [-1.483, 12.144, 18.242], [-10.203, 16.008, 18.311], [-7.448, 13.508, 18.352], [-4.787, 10.898, 18.263], [-2.249, 8.159, 18.245], [-3.801, 16.7, 21.306], [-1.173, 14.1, 21.306], [1.454, 11.5, 21.306], [-7.178, 15.4, 21.306], [-4.551, 12.8, 21.306], [-1.924, 10.2, 21.306], [-10.556, 14.1, 21.306], [-7.929, 11.5, 21.306], [2.204, 15.4, 21.306], [-6.428, 19.301, 21.306], [-3.425, 18.651, 24.283], [-0.798, 16.05, 24.283], [1.829, 13.45, 24.283], [-6.803, 17.35, 24.283], [-4.176, 14.75, 24.283], [-1.549, 12.15, 24.283], [-10.181, 16.05, 24.283], [-7.554, 13.45, 24.283], [-4.927, 10.85, 24.283], [-2.299, 8.25, 24.283]]}, "work_of_adhesion_is_capped": "The calculated work to part is larger than the metal's own work of cohesion, so the work of adhesion is the latter. The work to part is the interface's, and a margin of under about 0.1 J/m² doesn't settle which would break first.", "notes_on_the_results": {"warnings": ["The first layer's atoms have moved sideways against one another by 1.3 Å in rms, so that layer has turned or rearranged under the rest of the film, and the results are for that structure. In PET-MAD this placing takes 1.38 J/m² to part, against a median of 1.38 for all 16."]}, "run_times": ["search of a film's placings with PET-MAD (130 atoms): 201 s on 16 vCPUs (AMD EPYC).", "r²SCAN+rVV10 relaxation of a slab, 5 runs (40 to 130 atoms): 17 to 312 s each on 16 vCPUs (AMD EPYC, Intel Xeon)."]}